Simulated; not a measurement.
{"material": "amorphous SiO₂/largely crystalline HfO₂ with an oxide layer of 50% Al and 50% Dy", "family": "dipole layers between amorphous silica and largely crystalline hafnia", "design": {"dopant": "Al", "codopant": "Dy", "share": 50}, "added_cations_1e14_per_cm2": {"Al": 3.63, "Dy": 3.63}, "method": "Learned potentials made this structure. NEP89 quenched the two films, and PET-MAD relaxed them, and then, with every mass set to 25 u, melted the middle of the stack at 5000 K, held it at 3200 K for 4.5 ps, cooled it to 1400 K in 9 ps and then to 100 K, and relaxed it. r²SCAN in our DFT code at 500 eV (PAW, Γ point, dipole correction) then relaxed it for up to 12 steps, towards 0.12 eV/Å. Atoms tagged 0 stayed where the potentials put them, and those tagged 2 moved as one body. The undoped stacks' and crystalline oxides' values were calculated beforehand in our DFT code, with the same PAW files. A threshold shift is the vacuum step of a blank, which is the same stack with a layer of HfO₂, less this stack's. The learned potential is poor for open 4f shells, so it melted Y in place of Dy, and only the DFT relaxation tells the two apart. There Dy is trivalent, with its 4f electrons held in the core, so their levels are left out of the gap.", "check_against_measurements": "This method missed its check: for six elements, differences between mean shifts were 0.32 V off, where 0.25 was allowed and predicting no change gives 0.44. That supports a large change's direction, and not its size. The other quantities are unchecked. Measured with Al alone, in other stacks: +40 mV for each 10¹⁴/cm² (Suarez-Segovia et al., IEEE Electron Device Letters), and +0.12 V for 0.56 nm of its oxide (Zheng et al., IEEE Transactions on Electron Devices, 2022). Measured with Dy alone, in other stacks: about −0.25 V from a 1 nm cap, of which an unknown share reached the interface (Van Elshocht et al., Journal of Vacuum Science and Technology B 27, 209, 2009).", "limits": "There is no silicon channel, gate metal or fixed charge, and the layer was put at the interface by hand. The potentials have no explicit long-range electrostatics. PET-MAD's energies favour large dipoles more than r²SCAN's do, so it probably exaggerates differences between layers. The slab's free faces can set its gap. The melt's height is fixed by an assumed volume for each oxide, which the added thickness mostly repeats.", "note": "This is one small glass. Its step scatters from glass to glass by 0.6 to 1.2 V, depending on the layer, so only the mean of many is a prediction. A state's shares are as our DFT code divides it among the atoms, and another division would give other shares.", "caution": "Some of these results are doubtful; see the notes after them.", "zero_of_the_shifts": "The blank only adds HfO₂ to HfO₂, which should shift nothing, yet its vacuum step lies 0.26 ± 0.05 V from that of the stack with no layer, for an unknown cause. So the zero of these shifts is unsure by about that much, and those from the blank were mostly more negative than the measured ones. This layer's mean shift is negative from the blank and positive from the stack with no layer, so the calculation doesn't show which way it moves a threshold.", "threshold_shift_of_all_cells_V": {"mean": -0.203, "standard_error": 0.077, "cells": 127, "mean_from_the_stack_with_no_layer": 0.067}, "r2SCAN": {"vacuum_step_hafnia_less_silica_eV": -2.605, "slab_gap_eV": 3.54, "highest_filled_state_shares": {"O": 0.96, "Si": 0.03, "Hf": 0.0, "Dy": 0.01, "Al": 0.0}, "lowest_empty_state_shares": {"O": 0.39, "Si": 0.0, "Hf": 0.61, "Dy": 0.0, "Al": 0.0}, "threshold_shift_V": 1.339, "largest_force_left_eV_per_angstrom": 0.092, "dopants": {"Al": {"effective_coordination_number": 4.12, "oxygen_bond_angstrom": 1.781, "share_of_its_oxygens_on_Si": 0.4, "share_of_its_oxygens_on_Hf": 0.47}, "Dy": {"effective_coordination_number": 4.52, "oxygen_bond_angstrom": 2.22, "share_of_its_oxygens_on_Si": 0.44, "share_of_its_oxygens_on_Hf": 0.44}}, "Si_O_Si_bridges": 41, "oxygens_on_one_Si": 14, "O_O_bonds": 0}, "structure_from_the_learned_potentials": {"cell_angstrom": [10.5, 10.5, 29.0], "elements": "O O Si O O O O O O Si Si O Si Si Si O O O Si O O O Si O O O Si Si O O Si O O O Si O Si O O Si O O O O O Si O Si O Si Si O O Si Si Si O O O O O Si O O O O Si Si O O O O Hf O O Hf Hf O O Hf O O O Hf O O O O O O O O O Hf O O O Hf Hf O O Hf O Hf O O Hf O Hf O Hf O O O Hf O Hf Hf O O O O O Hf Hf O Hf Hf Hf Hf O O O O O O Hf O O O O Hf O O Dy Al O Dy O O O O Al O O O O O O Al Al O Dy Dy", "tags": "01111011100000101111101111100001011011100010001001100011011011101101010121122121111122211211222211222111122221212111122222112112111111221122222211111111111111111111", "positions_angstrom": [[4.499, 5.243, 8.123], [1.858, 2.651, 9.951], [5.915, 4.338, 12.13], [6.543, 6.539, 14.918], [3.695, 6.443, 15.255], [5.368, 9.921, 7.953], [5.668, 2.764, 12.074], [9.817, 9.257, 12.028], [2.206, 5.877, 12.395], [0.792, 3.009, 8.774], [7.914, 2.068, 6.5], [8.447, 5.785, 8.633], [2.76, 0.124, 5.759], [0.438, 2.083, 5.989], [7.89, 6.932, 9.634], [2.792, 8.955, 5.346], [0.111, 7.682, 18.379], [8.649, 8.372, 9.642], [3.633, 7.553, 16.386], [10.047, 5.361, 12.905], [9.289, 0.398, 10.029], [0.823, 3.657, 5.604], [8.602, 5.935, 12.519], [6.01, 1.116, 9.943], [0.841, 7.268, 14.195], [7.979, 2.221, 11.301], [1.684, 2.011, 11.481], [3.788, 9.513, 8.147], [1.086, 4.467, 8.055], [6.609, 2.054, 5.494], [2.963, 7.455, 6.177], [6.26, 7.009, 9.377], [4.731, 3.863, 5.869], [6.311, 0.326, 12.434], [4.988, 5.966, 9.555], [4.02, 1.155, 5.341], [3.197, 7.017, 11.772], [0.736, 9.189, 9.816], [7.414, 4.755, 12.811], [8.201, 5.135, 7.176], [9.337, 1.757, 5.746], [6.716, 5.608, 6.607], [4.532, 7.264, 12.648], [8.079, 3.522, 7.204], [2.84, 0.066, 7.378], [6.01, 0.874, 8.369], [5.595, 4.926, 10.683], [5.057, 2.26, 6.027], [9.622, 5.495, 6.406], [9.413, 1.887, 10.659], [6.512, 1.52, 11.425], [3.342, 8.028, 7.654], [1.396, 0.926, 5.299], [5.08, 5.308, 6.594], [2.102, 9.54, 10.632], [1.026, 5.807, 13.572], [7.493, 1.018, 7.69], [2.045, 0.431, 11.425], [7.132, 10.222, 17.934], [1.676, 6.366, 6.193], [3.677, 6.598, 10.258], [7.529, 7.863, 14.666], [9.825, 2.958, 9.5], [4.261, 6.503, 5.796], [3.419, 9.593, 9.702], [1.492, 4.676, 14.61], [0.707, 5.04, 6.543], [9.715, 9.378, 10.432], [0.707, 1.94, 7.571], [2.555, 2.697, 12.614], [5.08, 1.998, 7.64], [8.313, 6.226, 11.004], [8.991, 4.601, 22.162], [5.545, 10.087, 20.048], [6.688, 9.206, 14.536], [3.739, 2.014, 23.268], [7.239, 2.015, 23.27], [5.198, 3.682, 16.066], [5.488, 5.963, 23.642], [1.916, 8.694, 18.491], [0.314, 4.705, 18.048], [5.424, 4.774, 19.969], [7.544, 7.694, 18.53], [5.761, 8.82, 18.378], [0.235, 8.737, 21.886], [8.992, 3.159, 23.692], [3.739, 8.736, 21.883], [3.08, 7.005, 17.83], [9.062, 10.182, 19.893], [3.743, 6.015, 21.684], [8.71, 3.363, 16.14], [1.931, 10.086, 20.058], [7.234, 8.735, 21.884], [8.984, 9.849, 22.169], [7.237, 6.017, 21.684], [8.985, 0.715, 23.642], [8.802, 8.174, 15.634], [0.397, 6.088, 19.577], [5.487, 9.853, 22.172], [7.244, 3.486, 21.876], [1.988, 3.156, 23.685], [0.19, 0.969, 19.576], [5.516, 2.092, 19.696], [5.383, 3.411, 18.043], [8.971, 5.186, 19.88], [0.24, 6.017, 21.682], [5.492, 4.603, 22.161], [5.488, 0.718, 23.648], [0.236, 7.26, 23.272], [0.676, 10.309, 17.838], [3.738, 7.261, 23.272], [2.332, 8.384, 11.739], [8.983, 8.405, 23.696], [3.935, 1.845, 17.72], [8.969, 3.657, 18.184], [1.948, 4.772, 20.026], [7.037, 6.067, 19.543], [0.238, 2.013, 23.266], [1.987, 5.961, 23.638], [3.742, 3.485, 21.874], [1.988, 0.714, 23.639], [0.235, 0.766, 21.683], [1.968, 2.248, 16.261], [7.277, 1.002, 19.542], [7.234, 7.26, 23.273], [3.749, 9.871, 18.178], [1.922, 3.359, 18.037], [1.987, 9.848, 22.167], [3.112, 0.341, 16.198], [3.648, 5.986, 19.562], [5.11, 8.158, 16.642], [2.56, 8.786, 16.277], [2.018, 2.078, 19.554], [8.955, 2.291, 19.76], [3.745, 0.766, 21.685], [1.987, 8.404, 23.695], [3.818, 0.893, 19.554], [0.017, 2.206, 17.838], [7.235, 0.766, 21.686], [0.24, 3.486, 21.872], [5.484, 8.408, 23.701], [1.991, 4.6, 22.161], [8.988, 5.963, 23.64], [5.49, 3.161, 23.687], [3.183, 3.488, 14.439], [0.404, 1.095, 16.404], [7.282, 2.209, 17.797], [6.969, 4.186, 15.081], [3.618, 4.477, 18.116], [7.134, 4.767, 17.982], [8.307, 7.307, 13.327], [5.018, 4.741, 13.466], [7.987, 1.679, 16.193], [4.427, 0.55, 14.863], [6.932, 1.724, 14.846], [0.068, 2.025, 11.796], [5.273, 7.26, 19.58], [9.255, 0.497, 16.132], [1.28, 0.163, 15.163], [4.958, 6.449, 14.082], [6.075, 0.307, 14.151], [2.054, 7.323, 20.003], [9.05, 9.087, 17.593], [10.458, 9.098, 14.044]]}, "structure_after_r2SCAN": {"cell_angstrom": [10.5, 10.5, 29.0], "elements": "O O Si O O O O O O Si Si O Si Si Si O O O Si O O O Si O O O Si Si O O Si O O O Si O Si O O Si O O O O O Si O Si O Si Si O O Si Si Si O O O O O Si O O O O Si Si O O O O Hf O O Hf Hf O O Hf O O O Hf O O O O O O O O O Hf O O O Hf Hf O O Hf O Hf O O Hf O Hf O Hf O O O Hf O Hf Hf O O O O O Hf Hf O Hf Hf Hf Hf O O O O O O Hf O O O O Hf O O Dy Al O Dy O O O O Al O O O O O O Al Al O Dy Dy", "tags": "01111011100000101111101111100001011011100010001001100011011011101101010121122121111122211211222211222111122221212111122222112112111111221122222211111111111111111111", "positions_angstrom": [[4.499, 5.243, 8.123], [1.855, 2.629, 9.949], [5.78, 4.194, 12.078], [6.333, 6.233, 14.914], [3.445, 6.039, 15.202], [5.368, 9.921, 7.953], [5.65, 2.613, 12.07], [9.697, 9.115, 11.967], [2.064, 5.769, 12.351], [0.792, 3.009, 8.774], [7.914, 2.068, 6.5], [8.447, 5.785, 8.633], [2.76, 0.124, 5.759], [0.438, 2.083, 5.989], [7.814, 6.912, 9.602], [2.792, 8.955, 5.346], [-0.231, 7.3, 18.365], [8.595, 8.332, 9.59], [3.306, 7.168, 16.324], [9.9, 5.218, 12.735], [9.335, 0.34, 9.989], [0.823, 3.657, 5.604], [8.436, 5.792, 12.468], [6.017, 1.069, 9.943], [0.625, 7.094, 14.127], [7.992, 2.037, 11.374], [1.67, 1.939, 11.45], [3.788, 9.513, 8.147], [1.086, 4.467, 8.055], [6.609, 2.054, 5.494], [2.963, 7.455, 6.177], [6.185, 6.974, 9.369], [4.731, 3.863, 5.869], [6.212, 0.142, 12.398], [4.93, 5.927, 9.558], [4.02, 1.155, 5.341], [3.078, 6.917, 11.769], [0.711, 9.076, 9.79], [7.264, 4.616, 12.777], [8.201, 5.135, 7.176], [9.337, 1.757, 5.746], [6.716, 5.608, 6.607], [4.379, 7.123, 12.71], [8.079, 3.522, 7.204], [2.84, 0.066, 7.378], [6.01, 0.874, 8.369], [5.495, 4.819, 10.649], [5.057, 2.26, 6.027], [9.622, 5.495, 6.406], [9.421, 1.816, 10.649], [6.506, 1.37, 11.442], [3.342, 8.028, 7.654], [1.396, 0.926, 5.299], [5.08, 5.308, 6.594], [2.07, 9.455, 10.607], [0.835, 5.654, 13.47], [7.493, 1.018, 7.69], [1.99, 0.358, 11.369], [6.783, 9.836, 17.904], [1.676, 6.366, 6.193], [3.613, 6.526, 10.273], [7.279, 7.569, 14.677], [9.817, 2.921, 9.513], [4.261, 6.503, 5.796], [3.404, 9.539, 9.702], [1.206, 4.49, 14.51], [0.707, 5.04, 6.543], [9.687, 9.3, 10.375], [0.707, 1.94, 7.571], [2.555, 2.58, 12.604], [5.08, 1.998, 7.64], [8.109, 6.208, 11.0], [8.638, 4.176, 22.112], [5.199, 9.674, 20.01], [6.452, 8.915, 14.502], [3.387, 1.589, 23.217], [6.887, 1.59, 23.219], [4.918, 3.363, 16.004], [5.136, 5.538, 23.592], [1.582, 8.293, 18.422], [-0.019, 4.317, 18.009], [5.077, 4.363, 19.922], [7.206, 7.308, 18.515], [5.42, 8.421, 18.331], [-0.117, 8.312, 21.836], [8.64, 2.734, 23.641], [3.386, 8.311, 21.833], [2.748, 6.597, 17.758], [8.722, 9.78, 19.854], [3.391, 5.59, 21.633], [8.401, 3.002, 16.119], [1.581, 9.66, 20.011], [6.881, 8.31, 21.834], [8.631, 9.424, 22.119], [6.885, 5.592, 21.633], [8.632, 0.29, 23.591], [8.511, 7.832, 15.689], [0.057, 5.692, 19.526], [5.134, 9.428, 22.122], [6.891, 3.061, 21.825], [1.636, 2.731, 23.635], [-0.14, 0.564, 19.536], [5.178, 1.692, 19.643], [5.058, 3.021, 17.971], [8.629, 4.782, 19.84], [-0.113, 5.592, 21.632], [5.139, 4.178, 22.11], [5.136, 0.293, 23.598], [-0.116, 6.835, 23.222], [0.339, 9.923, 17.796], [3.385, 6.836, 23.222], [2.273, 8.309, 11.728], [8.631, 7.98, 23.646], [3.616, 1.45, 17.658], [8.636, 3.276, 18.155], [1.607, 4.357, 19.979], [6.691, 5.67, 19.493], [-0.115, 1.588, 23.216], [1.635, 5.536, 23.588], [3.389, 3.06, 21.823], [1.635, 0.289, 23.589], [-0.117, 0.341, 21.632], [1.64, 1.91, 16.223], [6.935, 0.608, 19.5], [6.882, 6.835, 23.223], [3.42, 9.48, 18.137], [1.584, 2.962, 18.006], [1.635, 9.423, 22.117], [2.816, -0.022, 16.099], [3.308, 5.577, 19.498], [4.781, 7.783, 16.582], [2.247, 8.409, 16.233], [1.693, 1.66, 19.512], [8.61, 1.892, 19.73], [3.393, 0.341, 21.634], [1.635, 7.979, 23.644], [3.489, 0.492, 19.497], [-0.314, 1.814, 17.823], [6.882, 0.341, 21.635], [-0.113, 3.061, 21.821], [5.132, 7.982, 23.651], [1.639, 4.175, 22.11], [8.635, 5.538, 23.59], [5.138, 2.736, 23.636], [2.958, 3.395, 14.463], [0.096, 0.731, 16.37], [6.96, 1.816, 17.754], [6.703, 3.796, 14.967], [3.279, 4.073, 18.054], [6.797, 4.376, 17.951], [8.153, 7.121, 13.362], [4.844, 4.531, 13.408], [7.684, 1.321, 16.156], [4.159, 0.153, 14.797], [6.624, 1.414, 14.818], [0.064, 1.975, 11.794], [4.921, 6.847, 19.51], [8.945, 0.139, 16.09], [0.978, -0.187, 15.129], [4.76, 6.199, 14.077], [5.807, -0.007, 14.077], [1.73, 6.909, 19.937], [8.722, 8.726, 17.606], [10.096, 8.85, 14.012]]}, "notes_on_the_results": {"known_limit": "Where our DFT code holds a lanthanide's 4f shell in the core, it uses pslibrary's PAW files with an added f projector. That projector was set by agreement with VASP, so a repeat in VASP isn't wholly independent. "}, "run_times": ["melt and quench of 2 cells with the learned potential PET-MAD, 64 runs (164 atoms): 2,225 to 6,183 s each on 4 vCPUs (AMD EPYC, Intel Xeon).", "r²SCAN relaxation in our DFT code, 128 runs (164 atoms): 113 to 864 s each on 16 vCPUs (AMD EPYC, Intel Xeon).", "HSE06 single point in our DFT code, 4 runs (164 atoms): 510 to 821 s each on 16 vCPUs (AMD EPYC, Intel Xeon)."]}